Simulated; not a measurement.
{"formula": "MnPd3Zn2", "space_group": "P4/mmm", "property": "magnetocrystalline anisotropy and orbital moments", "method": {"name": "r²SCAN with spin–orbit coupling, in the projected form, by second variation, summed by tetrahedra", "program": "dft", "known_error": "On 20 ferromagnetic metals in our tests, given their measured structures and orders, it had the measured easy direction for 16 and the anisotropy constant within a factor of two for 10, but another order can reverse its sign. r²SCAN has no unique form for spins that can tilt. On 60 random magnets with small cells, in the DFT code but with smearing, older PAW data and coarser k-meshes, the spin–orbit part in its multicollinear form, which we trust less, differed from the projected form's by a median of 21%, and had the other sign for 6. In the projected form, second variation came within 10% of self-consistent runs for 56 of the 58 of those that had both."}, "notes": ["In the calculated order, spins are opposed in all of the Mn–Mn pairs at 2.89 Å and in none at 4.08 Å. The real crystal's pattern can be another.", "The anisotropy is for 0 K, and includes the dipolar energy. We haven't tested the orbital moments against measurements.", "The remaining notes are on the crystal's structure and ground state.", "r²SCAN can give a metal moments that are too large, or that the real one lacks, and can choose the wrong order."], "structure": {"cell": {"a": 2.888, "c": 10.215}, "sites": [["Mn", "1a", 0, 0, 0], ["Pd", "1d", 0.5, 0.5, 0.5], ["Pd", "2h", 0.5, 0.5, 0.1751], ["Zn", "2g", 0, 0, 0.337]], "relaxed_in": "r²SCAN", "starting_structure": "a calculated one from the Alexandria database"}, "values": {"anisotropy_constant_MJ_per_m3": -0.28, "anisotropy_energy_meV_per_magnetic_atom": -0.15, "easy_plane_at_right_angles_to": "c", "direction_is_clear_of_the_k_point_error": true, "orbital_moments_μB": {"spins along c": {"Mn": 0.012}, "spins along a": {"Mn": 0.013}}}, "ground_state": {"method": "r²SCAN", "program": "dft", "energy_above_hull_meV_per_atom": 2, "magnetic_order": "antiferromagnetic"}, "notes_on_the_results": {"notes": ["Spin–orbit coupling is added to the collinear state by second variation. In r²SCAN the spin moments within atomic spheres are Mn ±4.14 μB.", "The spins lie in the plane at right angles to c. Along c they cost 0.152 meV per magnetic atom more, so K = −0.285 MJ/m³, to within about 0.010 from the k-points and how they are summed.", "In meV per magnetic atom, the energy along a less that along c is made of −0.233 from spin–orbit coupling in second variation with smearing, −0.001 from removing the smearing and +0.082 from the dipolar fields between the atoms (without a sample's shape). Half the change in each element's spin–orbit energy is Mn −0.113, Pd −0.131, Zn +0.016. That splits what two elements cause together equally between them, and would add up to the first part if second order were exact.", "Orbital moments are means over a site's atoms, projected on orthogonalised (Löwdin) atomic orbitals, in second variation, and positive where parallel to the atom's spin.", "The dipolar part is summed over the spin density of the run without spin–orbit coupling. It leaves out each atom's field on itself, taking an atom to be all the points that lie nearest to it. With touching spheres as the atoms, it would be +0.083 meV per magnetic atom, in place of +0.082.", "In its projected form, r²SCAN sees the spin density only along the direction that is being tested, so a tilt of the spins away from that direction has no exchange field.", "The finest k-mesh has 2,592 points. The directions' energies are summed on it by tetrahedra, which have no smearing but converge more slowly with the k-mesh. The density, the spin and orbital moments and the elements' shares have a Gaussian smearing of 0.1 eV. The PAW data and the cutoff, of 528 eV, are the defaults of the DFT code."]}, "run_times": {"this_property": ["r²SCAN single point (12 atoms, 324 k-points, spin-polarised): 53 s on 4 vCPUs (Intel Xeon).", "NumPy and SciPy, dipolar sum over the spin density: 11 s on 4 vCPUs (Intel Xeon).", "r²SCAN single point with force-theorem magnetic anisotropy, continued from the converged state (12 atoms, 324 k-points, 2,592-point k-mesh for the non-self-consistent bands, spin-polarised): 11 min on 4 vCPUs (Intel Xeon).", "Together these used 48 vCPU-minutes."]}}